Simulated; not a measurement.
{"formula": "AcRePO", "space_group": "P4/nmm", "property": "Bader charges", "method": {"name": "r²SCAN, with Bader's analysis of the density", "program": "our DFT code", "known_error": "In our tests on over 100 crystals, our DFT code's and VASP's mean charges of an element differed by 0.01 e in the median, and by about 0.3 e at most, in perchlorates, where our DFT code's match a calculation with all the electrons."}, "notes": ["A Bader charge is not an oxidation state: in a salt it's usually smaller, and in an alloy it also counts how the atoms share the space.", "Our own script averages the atoms' charges, and gives any maximum of the density on a bond between two like atoms of a non-metal or metalloid to those atoms.", "Electrons between the atoms, as in an electride, count as an atom's unless the density has a maximum there.", "The values leave out spin–orbit coupling."], "values": {"mean_charges_e": {"Ac": 2.13, "Re": 0.22, "P": -0.92, "O": -1.43}, "mean_basin_volumes_Å3": {"Ac": 22.2, "Re": 18.4, "P": 21.1, "O": 13.6}}, "structure": {"origin_choice": 2, "cell": {"a": 4.029, "c": 9.282}, "sites": [["Ac", "2c", 0.25, 0.25, 0.3536], ["Re", "2a", 0.75, 0.25, 0], ["P", "2c", 0.25, 0.25, 0.8572], ["O", "2b", 0.75, 0.25, 0.5]], "relaxed_in": "r²SCAN", "starting_structure": "a calculated one from the Open Quantum Materials Database"}, "ground_state": {"method": "r²SCAN", "program": "our DFT code", "energy_above_hull_meV_per_atom": 17, "magnetic_order": "none"}, "run_times": {"this_property": ["Our DFT code, r²SCAN single point with Bader charges (8 atoms, 576 k-points): 40 s on 4 vCPUs (Intel Xeon)."]}}